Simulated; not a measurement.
{"material": "HfO2 with La on 3.12% of the cation sites and Nb on 3.12% of the cation sites, stress-free", "series": ["Fluorite oxides with 1 La on cation sites and 1 Nb on cation sites, in a cell of 32 formula units, stress-free: the host changes", "HfO2 with 1 X on cation sites and 1 Nb on cation sites, in a cell of 32 formula units, stress-free: the element X changes", "HfO2 with 1 La on cation sites and 1 X on cation sites, in a cell of 32 formula units, stress-free: the element X changes", "HfO2 with n La on cation sites and n Nb on cation sites, in a cell of 32 formula units, stress-free: the number n changes"], "method": "Plane-wave PAW DFT in our DFT code, with static nuclei, in a neutral periodic cell of 32 formula units, Hf30LaNbO64. Structures were searched with the learned potential PET-MAD, which also proposed the steps, and relaxed on r²SCAN+rVV10's forces at the k-point (¼, ¼, ¼). Values in r²SCAN, PBEsol and LDA are each relaxed again in that functional, on its own lattice, and HSE06's are single points on the r²SCAN+rVV10 structures. Energies, gaps and charges are taken on four k-points that include Γ, after a search for lower electronic states, which also tries spin in the main method, and in the others if the gap is narrow. A gap is between the last filled and the first empty level there, a defect's included. The smooth cutoff is centred at 570 eV, or 510 eV in HSE06. The cell's edges are free and its angles held, but for the monoclinic phase's own. The polar phase's long axis is a, its polar and spacer layers alternate along b, and its polar axis is c. Space groups are those of the pure oxides. Each phase was tested for a plateau by relaxing its atoms further, towards 0.001 eV/Å, and then its cell if they moved, and any fall of over 0.5 meV per formula unit was kept. The cations are in one fixed quasi-random arrangement. Coordinations are Hoppe's effective ones, with their weighted bond lengths. The search for the tetragonal phase leans against forms in which Hf and Zr lose their eighth bond, and of two searches for a sevenfold phase, one that keeps it whole is preferred to one that half collapses. Two cells' levels are lined up by the mean electrostatic potential at their O atoms. There is no vibrational, surface or interface energy.", "known_errors": ["The checks against measurements give mean differences, for r²SCAN+rVV10 unless another method is named. Our marks were set beforehand. A value's is in brackets, and changes between compositions or stresses have to be within 50% of their size, with 80% going the right way.", "The polar phase's lattice constants, against measured ones of HfO2 with Ce, Y or Zr and of ZrO2: 0.6% off on 16 values (mark 1%). This met our marks.", "The HSE06 gap, against a film of Hf0.5Zr0.5O2: 6% too high on 1 value (mark 10%). This met our marks.", "The tetragonal phase's energy over the monoclinic's at 0 K, against the heats of that change in hot HfO2 and ZrO2: 28% too high on 2 values (mark 30%); the change is 98% off. This missed our marks.", "Whether the dopants with which one lab found a high remanent polarisation (Y, La, Sr, Ba, Nd, Sm and Er) favour polar over monoclinic HfO2, at 6.25%, more than those with a low one (Al, Ga, In, Mg, Co and Ni): 42 of 42 pairs go the right way. This met our marks. The order within either group wasn't tested.", "Which way HfO2's phases move with more Y, Sr, Ba, Mg or Ce, against experiment: 5 of 6 go the right way. This met our marks. The wrong one is Mg's.", "Other dopants weren't checked, nor the effects of vacancies or strain.", "VASP's r²SCAN+rVV10 differs by 6% on 23 energies (of 36 meV per formula unit on average).", "In undoped crystals, on 33 energies (of 47 meV per formula unit on average), the differences from the RPA are 6% for r²SCAN+rVV10, 33% for r²SCAN, 13% for PBEsol, 35% for LDA and 50% for HSE06.", "A doped cell's stress-free phases are searched twice, the second time harder. So a lower form may remain.", "Another quasi-random arrangement of the dopants changed 84 energies between phases by 24% on average, and 28 meV per formula unit at most."], "doubts": ["Some of these results are doubtful; see the notes after them."], "energy_over_the_polar_phase_meV_per_formula_unit": {"monoclinic (P2₁/c)": {"r²SCAN+rVV10": -34.0, "r²SCAN": -50.5, "PBEsol": -50.6, "LDA": -39.5, "HSE06": -58.0, "methods_agree_on_the_sign": "yes"}, "antipolar orthorhombic (Pbca)": {"r²SCAN+rVV10": -19.9, "r²SCAN": -15.6, "PBEsol": -16.7, "LDA": -19.1, "HSE06": -12.8, "methods_agree_on_the_sign": "yes"}, "tetragonal (P4₂/nmc)": {"r²SCAN+rVV10": 62.5, "r²SCAN": 58.7, "PBEsol": 55.1, "LDA": 56.5, "HSE06": 52.2, "methods_agree_on_the_sign": "yes"}, "non-polar orthorhombic (Pbcn)": {"r²SCAN+rVV10": 56.0, "r²SCAN": 12.2, "PBEsol": 53.7, "LDA": 109.5, "HSE06": -11.9, "methods_agree_on_the_sign": "no"}}, "lowest_of_these": {"r²SCAN+rVV10": "monoclinic", "r²SCAN": "monoclinic", "PBEsol": "monoclinic", "LDA": "monoclinic", "HSE06": "monoclinic"}, "r²SCAN+rVV10_over_the_polar_phase_in_two_other_quasi_random_arrangements_searched_once_meV_per_formula_unit": [{"monoclinic": -35.0, "antipolar": -19.9, "tetragonal": 59.1, "Pbcn": 49.8}, {"monoclinic": -36.7, "antipolar": -18.3, "tetragonal": 61.8, "Pbcn": 52.6}], "changes": {"from": "HfO2, stress-free", "the monoclinic (P2₁/c) phase's energy over the polar phase's, in meV per formula unit": {"r²SCAN+rVV10": 10.2, "r²SCAN": 11.2, "PBEsol": 10.2, "LDA": 10.1, "HSE06": 11.3, "methods_agree_on_the_sign": "yes"}, "the antipolar orthorhombic (Pbca) phase's energy over the polar phase's, in meV per formula unit": {"r²SCAN+rVV10": -0.1, "r²SCAN": 0.4, "PBEsol": 0.0, "LDA": -0.5, "HSE06": 0.6, "methods_agree_on_the_sign": "too close to tell"}, "the tetragonal (P4₂/nmc) phase's energy over the polar phase's, in meV per formula unit": {"r²SCAN+rVV10": -18.8, "r²SCAN": -24.0, "PBEsol": -20.2, "LDA": -11.8, "HSE06": -25.0, "methods_agree_on_the_sign": "yes"}, "the non-polar orthorhombic (Pbcn) phase's energy over the polar phase's, in meV per formula unit": {"r²SCAN+rVV10": -9.9, "r²SCAN": -8.2, "PBEsol": -8.9, "LDA": -13.5, "HSE06": -7.8, "methods_agree_on_the_sign": "yes"}, "the polar phase's gap, in eV": {"r²SCAN+rVV10": -1.49, "r²SCAN": -1.48, "PBEsol": -1.29, "LDA": -1.28, "HSE06": -1.55, "methods_agree_on_the_sign": "yes"}, "the polar phase's last filled and first empty levels, in eV": {"HSE06": [0.07, -1.48]}}, "phases": {"polar orthorhombic (Pca2₁)": {"search": "PET-MAD relaxed 51 starts, of which 51 kept this phase, and r²SCAN+rVV10 refined 2.", "r²SCAN+rVV10": {"a_b_c_A": [5.246, 5.037, 5.062], "volume_per_cation_site_A3": 33.44, "by_element": {"La": {"coordination": 6.8, "bond_A": 2.36, "bader_charge_e": 2.15}, "Hf": {"coordination": 6.7, "bond_A": 2.132, "bader_charge_e": 2.73}, "Nb": {"coordination": 6.4, "bond_A": 2.046, "bader_charge_e": 2.88}, "O": {"coordination": 3.4, "bond_A": 2.13, "bader_charge_e": -1.36}}, "mean_anion_shifts_from_fluorite_A": {"tetragonal_along_a": 0.353, "polar_along_c": 0.285, "antipolar_along_c": 0.284}, "rms_shift_from_the_pure_phase_A": 0.08}, "r²SCAN": {"a_b_c_A": [5.264, 5.049, 5.078]}, "PBEsol": {"a_b_c_A": [5.242, 5.036, 5.06]}, "LDA": {"a_b_c_A": [5.194, 4.996, 5.015]}, "gap_eV": {"r²SCAN+rVV10": 3.49, "r²SCAN": 3.5, "PBEsol": 3.09, "LDA": 3.09, "HSE06": 4.59}}, "monoclinic (P2₁/c)": {"search": "PET-MAD relaxed 51 starts, of which 51 kept this phase, and r²SCAN+rVV10 refined 2.", "r²SCAN+rVV10": {"a_b_c_A": [5.262, 5.106, 5.202], "angles_deg": [90.0, 90.0, 99.0], "volume_per_cation_site_A3": 34.5, "by_element": {"La": {"coordination": 6.7, "bond_A": 2.346, "bader_charge_e": 2.14}, "Hf": {"coordination": 6.7, "bond_A": 2.128, "bader_charge_e": 2.72}, "Nb": {"coordination": 6.4, "bond_A": 2.044, "bader_charge_e": 2.88}, "O": {"coordination": 3.4, "bond_A": 2.128, "bader_charge_e": -1.35}}}, "r²SCAN": {"a_b_c_A": [5.305, 5.131, 5.197], "angles_deg": [90.0, 90.0, 99.3]}, "PBEsol": {"a_b_c_A": [5.278, 5.113, 5.192], "angles_deg": [90.0, 90.0, 99.4]}, "LDA": {"a_b_c_A": [5.218, 5.065, 5.157], "angles_deg": [90.0, 90.0, 99.3]}, "gap_eV": {"r²SCAN+rVV10": 3.42, "r²SCAN": 3.38, "PBEsol": 3.0, "LDA": 3.04, "HSE06": 4.52}, "last_filled_and_first_empty_levels'_shifts_from_the_polar_phase_eV": {"HSE06": [-0.01, -0.08]}}, "antipolar orthorhombic (Pbca)": {"search": "PET-MAD relaxed 51 starts, of which 51 kept this phase, and r²SCAN+rVV10 refined 2.", "r²SCAN+rVV10": {"a_b_c_A": [5.231, 5.01, 5.064], "volume_per_cation_site_A3": 33.18, "by_element": {"La": {"coordination": 6.9, "bond_A": 2.366, "bader_charge_e": 2.15}, "Hf": {"coordination": 6.8, "bond_A": 2.135, "bader_charge_e": 2.73}, "Nb": {"coordination": 6.6, "bond_A": 2.049, "bader_charge_e": 2.88}, "O": {"coordination": 3.4, "bond_A": 2.132, "bader_charge_e": -1.36}}}, "r²SCAN": {"a_b_c_A": [5.241, 5.025, 5.08]}, "PBEsol": {"a_b_c_A": [5.228, 5.009, 5.062]}, "LDA": {"a_b_c_A": [5.187, 4.967, 5.017]}, "gap_eV": {"r²SCAN+rVV10": 3.52, "r²SCAN": 3.51, "PBEsol": 3.11, "LDA": 3.12, "HSE06": 4.63}, "last_filled_and_first_empty_levels'_shifts_from_the_polar_phase_eV": {"HSE06": [-0.04, 0.0]}}, "tetragonal (P4₂/nmc)": {"search": "PET-MAD relaxed 67 starts, of which 67 kept this phase, and r²SCAN+rVV10 refined 4.", "r²SCAN+rVV10": {"a_b_c_A": [5.219, 5.088, 5.07], "volume_per_cation_site_A3": 33.66, "by_element": {"La": {"coordination": 7.7, "bond_A": 2.399, "bader_charge_e": 2.15}, "Hf": {"coordination": 6.6, "bond_A": 2.132, "bader_charge_e": 2.73}, "Nb": {"coordination": 4.4, "bond_A": 1.92, "bader_charge_e": 2.84}, "O": {"coordination": 3.3, "bond_A": 2.129, "bader_charge_e": -1.36}}, "rms_shift_from_the_pure_phase_A": 0.28, "share_of_Hf_and_Zr_with_eight_bonds_of_those_that_vacancies_allow": 0.37}, "r²SCAN": {"a_b_c_A": [5.242, 5.101, 5.084]}, "PBEsol": {"a_b_c_A": [5.21, 5.089, 5.07]}, "LDA": {"a_b_c_A": [5.151, 5.047, 5.027]}, "gap_eV": {"r²SCAN+rVV10": 3.56, "r²SCAN": 3.59, "PBEsol": 3.14, "LDA": 3.08, "HSE06": 4.68}, "last_filled_and_first_empty_levels'_shifts_from_the_polar_phase_eV": {"HSE06": [0.02, 0.11]}}, "non-polar orthorhombic (Pbcn)": {"search": "PET-MAD relaxed 51 starts, of which 51 kept this phase, and r²SCAN+rVV10 refined 2.", "r²SCAN+rVV10": {"a_b_c_A": [5.714, 4.924, 5.212], "volume_per_cation_site_A3": 36.66, "by_element": {"La": {"coordination": 6.0, "bond_A": 2.355, "bader_charge_e": 2.17}, "Hf": {"coordination": 5.8, "bond_A": 2.081, "bader_charge_e": 2.74}, "Nb": {"coordination": 5.6, "bond_A": 1.986, "bader_charge_e": 2.9}, "O": {"coordination": 2.9, "bond_A": 2.08, "bader_charge_e": -1.36}}}, "r²SCAN": {"a_b_c_A": [5.747, 4.926, 5.233]}, "PBEsol": {"a_b_c_A": [5.714, 4.927, 5.207]}, "LDA": {"a_b_c_A": [5.599, 4.919, 5.139]}, "gap_eV": {"r²SCAN+rVV10": 4.01, "r²SCAN": 4.01, "PBEsol": 3.6, "LDA": 3.65, "HSE06": 5.12}, "last_filled_and_first_empty_levels'_shifts_from_the_polar_phase_eV": {"HSE06": [-0.3, 0.23]}}}, "r²SCAN+rVV10_structure_of_the_polar_phase": {"cell_A": [[10.492, 0.0, 0.0], [0.0, 10.074, 0.0], [0.0, 0.0, 10.123]], "fractional_positions": {"La": "0.0071 0.0010 0.0020", "Hf": "0.0173 0.0088 0.5007; 0.9842 0.2447 0.2533; 0.9850 0.2419 0.7505; 0.0154 0.5093 0.9992; 0.0171 0.5094 0.4993; 0.9820 0.7414 0.2542; 0.9833 0.7372 0.7453; 0.2362 0.0113 0.2541; 0.2354 0.0082 0.7477; 0.2644 0.2394 0.9962; 0.2661 0.2420 0.5012; 0.2342 0.5081 0.7514; 0.2710 0.7410 0.9976; 0.2673 0.7424 0.5012; 0.5163 0.0087 0.0008; 0.5169 0.0081 0.4999; 0.4864 0.2422 0.2521; 0.4838 0.2401 0.7510; 0.5164 0.5079 0.9989; 0.5164 0.5070 0.5005; 0.4837 0.7433 0.2485; 0.4855 0.7409 0.7488; 0.7342 0.0117 0.2497; 0.7329 0.0091 0.7494; 0.7638 0.2456 0.0022; 0.7678 0.2415 0.5018; 0.7325 0.5114 0.2507; 0.7335 0.5070 0.7472; 0.7655 0.7366 0.9959; 0.7647 0.7426 0.5009", "Nb": "0.2337 0.5102 0.2477", "O": "0.1394 0.1560 0.1345; 0.1175 0.1468 0.3782; 0.1328 0.1441 0.6233; 0.1288 0.1558 0.8677; 0.0693 0.4192 0.1893; 0.1872 0.4134 0.4237; 0.0679 0.4102 0.6777; 0.1852 0.4135 0.9343; 0.1397 0.6426 0.1278; 0.1179 0.6444 0.3741; 0.1352 0.6430 0.6236; 0.1174 0.6426 0.8742; 0.0750 0.9069 0.2074; 0.1898 0.9150 0.4414; 0.0652 0.9102 0.6840; 0.1975 0.9032 0.9208; 0.3840 0.1130 0.1260; 0.3687 0.1071 0.3769; 0.3842 0.1061 0.6246; 0.3692 0.1020 0.8754; 0.3142 0.3535 0.1872; 0.4345 0.3394 0.4321; 0.3157 0.3393 0.6812; 0.4319 0.3399 0.9315; 0.3819 0.6025 0.1269; 0.3611 0.6031 0.3706; 0.3842 0.6044 0.6232; 0.3695 0.6043 0.8738; 0.3206 0.8437 0.1769; 0.4350 0.8382 0.4289; 0.3199 0.8383 0.6793; 0.4421 0.8349 0.9325; 0.6308 0.1470 0.1257; 0.6173 0.1459 0.3753; 0.6338 0.1447 0.6249; 0.6125 0.1437 0.8760; 0.5660 0.4100 0.1792; 0.6842 0.4102 0.4303; 0.5656 0.4087 0.6794; 0.6808 0.4100 0.9283; 0.6317 0.6454 0.1254; 0.6134 0.6448 0.3757; 0.6331 0.6440 0.6246; 0.6188 0.6438 0.8737; 0.5684 0.9116 0.1822; 0.6845 0.9112 0.4299; 0.5661 0.9102 0.6790; 0.6876 0.9125 0.9317; 0.8720 0.1202 0.1364; 0.8684 0.1057 0.3787; 0.8849 0.1047 0.6256; 0.8544 0.1203 0.8677; 0.8200 0.3508 0.1800; 0.9352 0.3409 0.4322; 0.8182 0.3408 0.6786; 0.9385 0.3371 0.9361; 0.8838 0.6093 0.1237; 0.8652 0.6065 0.3744; 0.8826 0.6039 0.6216; 0.8669 0.5900 0.8723; 0.8234 0.8481 0.1723; 0.9343 0.8371 0.4344; 0.8148 0.8390 0.6788; 0.9279 0.8148 0.9193"}}, "notes_on_the_results": {"doubts": ["The cell that is listed as tetragonal is so only on average. It has distorted with the cell's own period, and only 37% of the Hf and Zr that could have eight bonds keep them. An undistorted tetragonal phase would lie higher."]}, "run_times": ["one phase's search with PET-MAD, and its r²SCAN+rVV10 relaxations in our DFT code, 20 runs (96 atoms): 136 to 647 s each on 8 vCPUs (AMD EPYC).", "tighter r²SCAN+rVV10 relaxations of the phases in our DFT code, 15 runs (96 atoms): 56 to 444 s each on 8 vCPUs (AMD EPYC, Intel Xeon).", "r²SCAN+rVV10 single points in our DFT code, with a search for lower electronic states and Bader charges (96 atoms): 1,303 s on 16 vCPUs (AMD EPYC).", "the phases, bands and saddle relaxed again in r²SCAN, in our DFT code, with steps from PET-MAD (96 atoms): 2,996 s on 8 vCPUs (AMD EPYC).", "tighter r²SCAN relaxations of the phases in our DFT code (96 atoms): 455 s on 8 vCPUs (AMD EPYC).", "r²SCAN single points in our DFT code, with a search for lower electronic states (96 atoms): 872 s on 16 vCPUs (AMD EPYC).", "the phases, bands and saddle relaxed again in PBEsol, in our DFT code, with steps from PET-MAD (96 atoms): 1,861 s on 8 vCPUs (AMD EPYC).", "tighter PBEsol relaxations of the phases in our DFT code (96 atoms): 1,545 s on 8 vCPUs (Intel Xeon).", "PBEsol single points in our DFT code, with a search for lower electronic states (96 atoms): 195 s on 16 vCPUs (AMD EPYC).", "the phases, bands and saddle relaxed again in LDA, in our DFT code, with steps from PET-MAD (96 atoms): 1,880 s on 8 vCPUs (AMD EPYC).", "tighter LDA relaxations of the phases in our DFT code (96 atoms): 311 s on 8 vCPUs (Intel Xeon).", "LDA single points in our DFT code, with a search for lower electronic states (96 atoms): 129 s on 16 vCPUs (AMD EPYC).", "HSE06 single points in our DFT code, with a search for lower electronic states (96 atoms): 99 s on one H200.", "r²SCAN+rVV10 single points in our DFT code, with a search for lower electronic states, 3 runs (96 atoms): 276 to 319 s each on 16 vCPUs (AMD EPYC, Intel Xeon).", "HSE06 single points in our DFT code, with a search for lower electronic states (96 atoms): 90 s on one H100."]}